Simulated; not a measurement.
{"formula": "Sr3Pd4Si2", "space_group": "C2/m", "property": "plasma frequency and Fermi velocity", "method": {"name": "r²SCAN", "program": "The DFT code and BoltzTraP2 26.3.1", "known_error": "In our tests on 28 metals, its plasma frequencies missed the measured ones by 13% in the median and were mostly too high, most of all in the magnets Fe and FeSn, at 1.7 and 2.6 times the measured."}, "notes": ["BoltzTraP2 interpolated the bands from 757 irreducible k-points. The sums over the Fermi surface are at 300 K, without spin–orbit coupling. The plasma frequency is Drude's, unscreened. All electrons are taken to have one mean free path λ, which isn't calculated. Correlations that make electrons heavier are left out."], "structure": {"cell": {"a": 11.1, "b": 4.242, "c": 8.773, "beta": 102.39}, "sites": [["Sr", "2a", 0, 0, 0], ["Sr", "4i", 0.3815, 0, 0.6156], ["Pd", "4i", 0.097, 0, 0.6474], ["Pd", "4i", 0.2711, 0, 0.9152], ["Si", "4i", 0.3177, 0, 0.2095]], "relaxed_in": "r²SCAN", "starting_structure": "a calculated one from the Alexandria database"}, "values": {"plasma_frequency_eV": 3.8, "rms_fermi_velocity_1e5_m_per_s": 5.14, "resistivity_times_mean_free_path_1e-16_ohm_m2": 20.6, "lowest_plasma_frequency_eV": 1.27, "highest_plasma_frequency_eV": 5.63, "resistivity_times_mean_free_path_along_best_axis_1e-16_ohm_m2": 10.6, "resistivity_times_mean_free_path_along_worst_axis_1e-16_ohm_m2": 102}, "ground_state": {"method": "r²SCAN", "program": "dft", "energy_above_hull_meV_per_atom": 47, "magnetic_order": "none"}, "notes_on_the_results": {"notes": ["The plasma frequency is 5.63 eV along b, 3.15 at 18° from the normal to the ab plane and 1.27 at 18° from a, with a root mean square of 3.80. On their own k-mesh, these sums have 0.47 states per eV and atom at the Fermi level.", "The resistivity times λ is 10.6 × 10⁻¹⁶ Ω m² along b, 24.2 at 19° from the normal to the ab plane and 102 at 19° from a, with a harmonic mean of 20.6.", "The remaining notes are on the crystal's structure and ground state.", "Another structure of this formula, one from Alexandria in space group C2/m too but with its atoms arranged differently, lies 14 meV per atom below the crystal."]}, "run_times": {"this_property": ["r²SCAN single point with band energies, 5 runs (9 atoms, 240 k-points): from 7 s (bands at 121 k-points) to 40 s (bands at 320 k-points) on 16 vCPUs, summing to 1.7 min.", "BoltzTraP2, band interpolation and Boltzmann transport, 3 runs (9 atoms, 4 bands): from 3 s (121 irreducible k-points) to 5 s (757 irreducible k-points) on 4 vCPUs (AMD EPYC), summing to 11 s.", "Together these used 28 vCPU-minutes."]}}